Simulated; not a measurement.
{"formula": "La2GaSi", "space_group": "P2_1/m", "property": "Bader charges", "method": {"name": "r²SCAN, with Bader's analysis of the density", "program": "our DFT code", "known_error": "In our tests on over 100 crystals, our DFT code's and VASP's mean charges of an element differed by 0.01 e in the median, and by about 0.3 e at most, in perchlorates, where our DFT code's match a calculation with all the electrons."}, "notes": ["A Bader charge is not an oxidation state: in a salt it's usually smaller, and in an alloy it also counts how the atoms share the space.", "Our own script averages the atoms' charges, and gives any maximum of the density on a bond between two like atoms of a non-metal or metalloid to those atoms.", "Electrons between the atoms, as in an electride, count as an atom's unless the density has a maximum there.", "The remaining notes are on the crystal's structure and ground state.", "r²SCAN can give a metal moments that are too large, or that the real one lacks, and can choose the wrong order."], "values": {"mean_charges_e": {"La": 1.25, "Ga": -1.06, "Si": -1.43}, "mean_basin_volumes_Å3": {"La": 26.2, "Ga": 26.9, "Si": 28.9}}, "structure": {"cell": {"a": 6.175, "b": 4.139, "c": 8.925, "beta": 108.34}, "sites": [["La", "2e", 0.2073, 0.25, 0.4286], ["La", "2e", 0.7175, 0.25, 0.929], ["Ga", "2e", 0.6467, 0.25, 0.2815], ["Si", "2e", 0.1533, 0.25, 0.7849]], "relaxed_in": "r²SCAN", "starting_structure": "a calculated one from the Alexandria database"}, "ground_state": {"method": "r²SCAN", "program": "our DFT code", "energy_above_hull_meV_per_atom": 0, "magnetic_order": "antiferromagnetic"}, "run_times": {"this_property": ["Our DFT code, r²SCAN single point with Bader charges, 2 runs (16 atoms, 210 k-points, spin-polarised): 2.1 to 3.3 min each on 16 vCPUs (AMD EPYC)."]}}